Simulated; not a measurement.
{"material": "amorphous As₃₀Sb₂₄Te₂₆Se₂₀", "nominal_atomic_percent": {"As": 30.0, "Sb": 24.0, "Se": 20.0, "Te": 26.0}, "how_its_cells_were_made": "A learned potential (a NEP) cooled 6 melts of about 100 atoms (starting temperature 1200 K) at 0.7 K/ps, under 0.3 GPa, and another, PET-MAD, annealed them. VASP, in r²SCAN+rVV10 without spin, then relaxed each glass's atoms and volume at 0 K. The melts were cooled under a load, which was chosen to bring six trial glasses near their measured densities. So fast a quench leaves more disorder than a real glass has, and the composition may really crystallise or unmix.", "cell": "Number 1 of 6. One cell's values scatter about the glass's.", "atoms_in_the_cell": {"As": 30, "Sb": 24, "Se": 20, "Te": 26}, "structure": {"method": "A learned potential's quench, last relaxed in r²SCAN+rVV10 by our DFT code.", "cubic_cell_side_angstrom": 14.75, "positions_angstrom": {"As": [[13.12, 7.1, 13.76], [2.07, 1.21, 5.98], [11.9, 1.48, 13.27], [14.06, 2.6, 12.73], [8.27, 9.97, 7.29], [11.79, 1.93, 7.69], [12.5, 4.53, 1.7], [14.07, 0.82, 9.66], [14.7, 13.86, 13.2], [13.09, 3.42, 6.23], [7.07, 12.1, 7.36], [7.33, 7.57, 5.36], [12.12, 14.13, 10.26], [0.72, 0.86, 11.68], [12.34, 13.85, 12.69], [12.3, 6.9, 2.27], [4.3, 14.35, 8.08], [11.72, 6.62, 10.15], [7.81, 5.93, 9.71], [12.54, 2.83, 9.85], [1.28, 12.51, 7.54], [0.31, 6.06, 12.62], [0.28, 11.73, 12.03], [11.28, 4.66, 5.03], [0.09, 14.53, 6.66], [5.15, 10.83, 6.6], [10.84, 1.45, 10.99], [7.08, 10.06, 5.03], [9.88, 6.59, 2.53], [8.38, 3.22, 3.5]], "Sb": [[6.04, 12.95, 9.67], [9.28, 3.04, 7.66], [14.44, 9.19, 9.45], [7.12, 1.83, 12.2], [10.17, 11.73, 13.64], [6.41, 0.97, 1.29], [10.3, 0.12, 1.75], [0.58, 6.07, 6.5], [12.15, 12.91, 4.19], [7.12, 8.43, 1.15], [2.01, 9.7, 4.39], [10.7, 11.16, 7.49], [0.36, 4.63, 1.09], [3.39, 3.14, 14.37], [8.06, 14.42, 5.6], [8.14, 9.06, 11.45], [5.42, 5.01, 8.74], [11.67, 4.89, 13.93], [3.18, 0.28, 13.95], [2.66, 8.38, 0.37], [4.49, 6.99, 11.65], [4.64, 5.02, 5.05], [1.03, 1.35, 3.48], [0.22, 11.92, 1.25]], "Se": [[12.56, 6.66, 4.66], [9.14, 14.07, 14.28], [2.41, 13.58, 9.4], [9.0, 3.9, 10.21], [6.2, 2.14, 3.66], [4.82, 7.14, 14.25], [12.34, 12.26, 1.67], [13.98, 11.75, 8.54], [9.98, 5.43, 6.9], [0.17, 2.18, 0.19], [5.98, 3.23, 14.59], [0.15, 9.66, 2.52], [9.73, 1.7, 4.82], [1.77, 3.81, 3.13], [14.24, 10.5, 13.94], [6.2, 3.6, 6.72], [6.43, 6.3, 3.51], [10.19, 13.71, 6.98], [9.1, 2.46, 1.29], [7.13, 6.1, 12.01]], "Te": [[9.33, 9.14, 2.84], [9.31, 11.76, 10.97], [8.38, 13.18, 3.06], [2.16, 3.64, 7.17], [3.8, 14.72, 1.94], [3.05, 3.93, 11.69], [5.09, 7.27, 6.8], [11.91, 10.27, 5.13], [11.96, 8.54, 11.94], [14.3, 5.99, 10.1], [1.85, 6.9, 4.11], [13.07, 1.8, 4.19], [9.13, 6.46, 0.02], [1.87, 8.27, 7.83], [5.75, 14.24, 13.11], [0.2, 12.92, 4.57], [1.74, 8.29, 12.2], [5.06, 2.32, 10.34], [2.9, 11.49, 12.1], [7.64, 0.51, 9.59], [3.42, 11.07, 0.08], [12.13, 8.16, 8.04], [4.18, 13.13, 5.7], [5.61, 9.37, 10.29], [7.48, 10.43, 13.9], [4.32, 9.6, 2.77]]}}, "density": {"method": "The volume that VASP's r²SCAN+rVV10 gave after the learned potential's quench.", "known_error": "It was about 4% under the measured density in 32 chalcogenide glasses and films.", "g_per_cm3": 5.21}, "thermal_conductivity": {"method": "Calculated by the harmonic theory of Allen and Feldman, in r²SCAN+rVV10 without spin, by our plane-wave PAW DFT code. That relaxed the cell's atoms again at its volume, to 0.003 eV/Å, and found its force constants by perturbation theory, at 300 eV and Γ. They were interpolated to 4×4×4 wavevectors. The long-ranged forces of the Born charges are left out in this cell, where the filled and empty levels at that k-point, which may be a defect's, lie within 0.5 eV, and the levels there are smeared by 0.05 eV. A mode's diffusivity sums its couplings to the others by the heat flux, and we gave that sum's delta function a Gaussian's standard deviation of 0.33 meV, which is four spacings of the lower half of the modes. The modes have Bose–Einstein statistics, and the structure is frozen at every temperature. Anharmonicity, the long free paths of sound waves, any electrons' heat and a film's interfaces are left out.", "known_error": "It usually reads low, and it failed its check on changes. For about 35 chalcogenide glasses and films at room temperature, it gave a median of about 0.75 of the measured value, and 0.6 to 1.15 for eight in ten. Most bulk selenides read about 0.7, as did Ge₂Sb₂Te₅, the best-measured film, while one laboratory's films and two Te-rich glasses mostly read high. It followed the changes among bulk Ge–Ga–Se glasses, but among like tellurides it did worse than assuming none. Other temperatures are unchecked, and many such glasses soften or crystallise below 600 K.", "at_300_k_w_per_m_k": 0.144, "along_x_y_and_z_at_300_k_w_per_m_k": [0.143, 0.142, 0.148], "by_temperature_w_per_m_k": {"100 K": 0.135, "150 K": 0.141, "200 K": 0.143, "250 K": 0.144, "300 K": 0.144, "400 K": 0.145, "500 K": 0.145, "600 K": 0.145}}, "run_times": ["r²SCAN+rVV10 relaxation, perturbation theory and Allen–Feldman sums in our DFT code (100 atoms): 2,672 s on 16 vCPUs (AMD EPYC)."]}